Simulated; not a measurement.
{"property": "XPS core-level shifts at a defect", "host": "α-quartz SiO₂", "formula": "SiO2", "space_group": "P3_221", "defect": "Mg on a site of Si next to Mg on a site of Si", "symbol": "Mg_Si–Mg_Si(-2)", "charge": -2, "series": ["Core-level shifts of Mg in α-quartz SiO₂", "Core-level shifts of the host's atoms around a guest on a site of Si next to Mg on a site of Si in α-quartz SiO₂"], "method": "Every value is calculated by DFT, and not measured, in the plane-wave PAW program VASP 6.6.1. The cell has 144 sites, on a lattice from r²SCAN in our DFT code, with one mean-value k-point, a cutoff of 410 eV and the PAW files Mg_GW, O and Si_GW. The start is the lowest state of this charge in an earlier search of many sites, shapes and spins, in r²SCAN and HSE06. Its relaxation is in the meta-GGA r²SCAN, as a closed shell. That state's bonds, charges and core levels are used to choose at most three atoms, within 5.5 Å of the defect. On that structure, r²SCAN, the screened hybrid HSE06 and the GGA PBEsol give each one's binding energy as the difference of two total energies (ΔSCF), without and with a whole core hole. Its electron leaves the cell, the valence electrons relax, and the atoms and the other core electrons are held. The hole has no spin, and there is no spin–orbit coupling. Such an energy holds a constant of the PAW file, so only its shift is given, from a reference in the same supercell. Our own code aligns each cell with the perfect one by its far atoms' core levels, and takes out the potential of a charged defect's images, as Kumagai and Oba's point charges (Phys. Rev. B 89, 195205) in the crystal's calculated static permittivity. Bader charges are from critic2, with the smooth valence density summed in the whole density's basins, so they can differ from all-electron ones. The warm-ups start from neutral atoms' density, which in a charged cell draws a harmless warning from VASP's mixer (BRMIX).", "definitions": "A positive shift is to a higher binding energy. It's that between two peaks of one sample, with one Fermi level, in the limit of few defects. A defect that moves the Fermi level also moves all the peaks together, which isn't counted. A charged defect's own potential is counted, with no screening by free carriers or by a nearby defect of the other sign. The initial-state part is from the Kohn–Sham core level in the ground state, and the screening part is the rest, which is negative where the electrons screen the hole better than at the reference. The final state is the one that an SCF with a closed shell reached, and there are no satellites, widths or intensities. Few atoms lie beside a dilute defect, so a shift doesn't show that its peak could be seen. A small v is a vacancy.", "lab_check": "This method missed its lab check, whose mark was a mean miss of 25%. On 36 shifts of a host's atom with one or two known bonds changed, r²SCAN's mean miss was 0.63 eV, or 56% of the measured shifts' mean size (59% in HSE06 and 52% in PBEsol). Of the 34 that were measured at 0.3 eV or more, it gave 33 the right sign and 1 almost no shift, but it gave the smaller shift of Si–H in silicon the wrong sign. All are lines of O, C, Si, Ge or As, so no metal's line was checked, and none was measured at a lone defect in a bulk crystal. They are of the same bond at a surface, at an interface or in a film, where its strain, screening and charge differ. Our shift was too large in 13 of the 14 where our defect was charged (mostly O–H), and too small in 15 of the 22 where it was neutral. On 6 shifts between two forms of a guest, mostly in heavily doped or implanted samples, r²SCAN's mean miss was 2.55 eV (89%), with every sign right. Most of that miss is from two shifts in SiO₂ between forms of opposite charge, which it made about 2.5 times too large.", "known_error": "In our tests in r²SCAN, a cell about twice as large moved 35 shifts at 16 charged defects by a mean 0.02 eV (1.5% of their mean size) and at most 0.08, and 12 shifts at 6 neutral ones by a mean 0.04 eV (6%) and at most 0.15, at a deep defect in silicon. A cutoff of 600 eV with harder PAW files for the light elements moved 20 shifts by a mean 0.01 eV (0.7%). Like atoms' core levels in the perfect cells differ by up to 0.04 eV, and mostly by under 0.01, so a shift of under 0.1 eV means little. Searching 61 defects again, with three times the random moves, found a lower state at 7 of their 183 stable charges (4%).", "notes": ["In our test on one pair of gas molecules, the frozen core of this PAW file for Mg made the Mg 2p shift 13% larger than all-electron ΔSCF's in PySCF."], "lines": [{"line": "Mg 2p", "atom": "Mg1", "which": "the defect's own Mg", "neighbours_in_r²SCAN": "4 O at 1.85 to 2.03 Å", "Bader_charge_in_r²SCAN_e": 1.66, "against": "the line of Mg_Si(-2) in the same crystal", "shift_eV": {"r²SCAN": 1.31, "HSE06": 1.34, "PBEsol": 1.23}, "agreement_between_methods": "The three methods agree on the sign. They span 0.11 eV, or 9% of their mean size.", "parts_in_r²SCAN_eV": {"initial_state": 1.38, "screening": -0.07}, "alignment_and_images_included_in_r²SCAN_eV": 0.04, "reference_sites_in_r²SCAN": [{"neighbours": "4 O at 1.89 to 1.90 Å", "Bader_charge_e": 1.66}]}, {"line": "Mg 2p", "atom": "Mg2", "which": "the defect's own Mg", "neighbours_in_r²SCAN": "5 O at 1.85 to 2.26 Å", "Bader_charge_in_r²SCAN_e": 1.68, "against": "the line of Mg_Si(-2) in the same crystal", "shift_eV": {"r²SCAN": 1.75, "HSE06": 1.79, "PBEsol": 1.63}, "agreement_between_methods": "The three methods agree on the sign. They span 0.16 eV, or 9% of their mean size.", "parts_in_r²SCAN_eV": {"initial_state": 1.74, "screening": 0.01}, "alignment_and_images_included_in_r²SCAN_eV": 0.02, "reference_sites_in_r²SCAN": [{"neighbours": "4 O at 1.89 to 1.90 Å", "Bader_charge_e": 1.66}]}, {"line": "O 1s", "atom": "O4", "which": "the O whose bonds the defect changes most, or one of several such, which is on or near a site of its own, 1.7 Å from the nearest part of the defect", "neighbours_in_r²SCAN": "1 O at 1.50 Å and 2 Mg at 1.99 to 2.03 Å", "Bader_charge_in_r²SCAN_e": -0.74, "against": "the line of O in the perfect crystal", "note": "With the hole the lowest empty level lies only 0.17 eV in r²SCAN and 0.10 eV in PBEsol above the highest filled one, at this k-point. So some charge may have fallen towards that hole, or another final state may lie close by, and this shift is less sure.", "shift_eV": {"r²SCAN": -1.78, "HSE06": -1.59, "PBEsol": -1.82}, "agreement_between_methods": "The three methods agree on the sign. They span 0.23 eV, or 13% of their mean size.", "parts_in_r²SCAN_eV": {"initial_state": -1.19, "screening": -0.59}, "alignment_and_images_included_in_r²SCAN_eV": -1.48, "reference_sites_in_r²SCAN": [{"neighbours": "2 Si at 1.61 to 1.62 Å", "Bader_charge_e": -1.62}]}], "structure_in_r²SCAN": {"shape": "One Mg lies 0.40 Å from a 4-fold site of Si, with 4 O at 1.85 to 2.03 Å. One Mg lies between the sites, with 5 O at 1.85 to 2.26 Å. A 4-fold site of Si is empty, 3.12 Å from the Mg and 1.02 Å from the Mg. Those two atoms are 2.73 Å apart. Of the host's other atoms, these have drawn together: O–O from 2.62 to 1.50 Å.", "largest_force_eV_per_Å": 0.03, "triplet_above_the_closed_shell_at_this_structure_and_k_point_eV": 3.22, "nearest_and_most_shifted_atoms": {"columns": "atom, x, y and z (Å from the defect's middle), Bader charge (e), and initial-state shift (eV; Mg 2p, O 1s and Si 2p) from its own site in the perfect crystal, or for one of the defect's own atoms from its reference", "rows": ["Mg1 -1.187 0.273 -1.490 +1.66 +1.38", "Mg2 0.110 -0.067 0.893 +1.68 +1.74", "O3 1.794 -0.312 -0.596 -0.92 -0.45", "O4 0.698 0.671 -0.859 -0.74 -1.19", "O5 -1.388 -1.098 -2.709 -1.59 -3.56", "O6 0.927 1.031 2.141 -1.59 -3.65", "O7 -1.832 1.986 -1.822 -1.58 -3.51", "O8 0.379 -1.902 1.194 -1.57 -3.86", "O9 -2.018 -0.196 0.225 -1.61 -2.65", "O10 -1.344 -1.104 3.057 -1.64 -1.45", "Si11 -0.477 -2.355 2.415 +3.20 -2.41", "Si12 3.253 0.090 -1.254 +3.21 -1.23", "Si13 -2.835 2.245 -2.993 +3.20 -2.24", "Si14 -0.407 -2.244 -3.105 +3.21 -2.32", "Si15 2.012 2.090 2.482 +3.21 -2.33", "Si16 -3.561 -0.161 0.636 +3.21 -1.67"]}, "references": {"Mg_Si(-2)": "One Mg lies on a 4-fold site of Si, with 4 O at 1.89 to 1.90 Å."}, "primitive_cell_Å": ["4.9192 0.0000 0.0000", "-2.4596 4.2602 0.0000", "0.0000 0.0000 5.4160"], "supercell_matrix": [[-2, 1, 0], [-2, -3, 0], [2, 1, 2]], "nearest_image_Å": 13}, "run_times": ["r²SCAN relaxation in VASP, with core levels and a triplet's single point, 2 runs (144 atoms): 1,152 to 1,209 s each on 16 vCPUs (AMD EPYC, Intel Xeon).", "r²SCAN relaxation of the perfect cell in VASP, with core levels and Bader charges (144 atoms): 271 s on 16 vCPUs (Intel Xeon).", "r²SCAN single point in VASP, and its Bader charges in critic2, 3 runs (144 atoms): 145 to 191 s each on 16 vCPUs (AMD EPYC, Intel Xeon).", "r²SCAN single points without a core hole and with each, in VASP, from a semilocal warm-up, 3 runs (144 atoms): 248 to 1,055 s each on 16 vCPUs (AMD EPYC).", "HSE06 single point without a core hole, in VASP, from a semilocal warm-up, 3 runs (144 atoms): 608 to 944 s each on 16 vCPUs (AMD EPYC).", "HSE06 single point with a core hole, in VASP, from a semilocal warm-up, 5 runs (144 atoms): 875 to 1,874 s each on 16 vCPUs (AMD EPYC).", "PBEsol single points without a core hole and with each, in VASP, from a semilocal warm-up, 3 runs (144 atoms): 157 to 464 s each on 16 vCPUs (AMD EPYC, Intel Xeon).", "PBEsol single point without a core hole, in VASP, from a semilocal warm-up (144 atoms): 74 s on 16 vCPUs (Intel Xeon)."]}